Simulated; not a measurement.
{"formula": "Cs2NaPuCl6", "space_group": "I4/m", "property": "band gap", "method": {"name": "HSE06, without phonons or spin–orbit coupling", "program": "dft", "known_error": "We have no test on such magnets, and in our tests on four magnetic dioxides of actinides HSE06 missed the measured gap by 0.3 eV on average."}, "notes": ["The least direct gap is taken within one spin.", "HSE06 with spin–orbit coupling isn't set up here for magnets.", "Spin–orbit coupling, which is left out, splits a partly filled f shell, and may change this gap markedly.", "Coordinates of k are in the reciprocal axes of the conventional cell.", "The remaining notes are on the crystal's structure and ground state.", "A partly filled 5f shell has several states in r²SCAN, and a calculation can end in one that is up to 0.1 eV per atom above the lowest, with another gap and another ranking of the magnetic orders.", "r²SCAN puts the filled 5f levels of plutonium too high and the empty ones too low, so the real gap may be much wider than r²SCAN's, as it was by 1.5 to 2 eV in our tests of three dioxides.", "r²SCAN+rVV10 can choose the wrong magnetic order, or give one to a crystal that really has none."], "caution": "The crystal's structure or ground state is in some doubt; see the notes after the results.", "values": {"band_gap_eV": 3.72, "gap_type": "indirect", "valence_top_at": "Γ", "conduction_bottom_at": "zone-boundary point k = (0.5, 0.5, 0)", "least_direct_gap_eV": 3.76, "least_direct_gap_at": "zone-boundary point k = (0.5, 0.5, 0)", "band_gap_with_spin_orbit_eV": null}, "structure": {"cell": {"a": 7.589, "c": 10.862}, "sites": [["Cs", "4d", 0, 0.5, 0.25], ["Na", "2a", 0, 0, 0], ["Pu", "2b", 0, 0, 0.5], ["Cl", "4e", 0, 0, 0.25], ["Cl", "8h", 0.2254, 0.2758, 0]], "relaxed_in": "r²SCAN+rVV10", "starting_structure": "a calculated one from the Open Quantum Materials Database"}, "ground_state": {"method": "r²SCAN+rVV10", "program": "dft", "energy_above_hull_meV_per_atom": 0, "band_gap_eV": 1.15, "magnetic_order": "ferromagnetic", "kind_of_order_is_decided_in_this_method": false}, "notes_on_the_results": {"notes": ["Both edges belong to the majority spin.", "The remaining notes are on the crystal's structure and ground state.", "The ground state's moments on plutonium are the spins alone, without the orbital moments that spin–orbit coupling brings. The real moments on plutonium, and their order, may be quite different, or they may vanish.", "The magnetic order is undecided, since the lowest states are too close to rank with confidence.", "The magnetic order is in doubt, since the runs that ranked the orders may have filled the orbitals differently.", "An earlier run with moments ended about 45 meV per atom below the ground state that is given, in a state of the electrons that the final runs didn't find again. So the crystal's energy is probably too high by about that, and the differences between its magnetic orders are in doubt."]}, "run_times": {"this_property": ["HSE06 single point with band energies, 2 runs (10 atoms, 3×3×3 k-mesh, bands at 6 k-points, spin-polarised): 2.5 to 3.9 min each on 16 vCPUs (Intel Xeon).", "PBEsol+U single point, 2 runs (10 atoms, 2×2×2 k-mesh, spin-polarised): 9 s each on 4 vCPUs (Intel Xeon).", "PBEsol+U search for the lowest filling of the orbitals (10 atoms, 2×2×2 k-mesh, spin-polarised, light settings): 30 s on 4 vCPUs (Intel Xeon).", "Together these used 1.8 vCPU-hours."]}}